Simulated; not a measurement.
{"material": "amorphous Si₁O₁.₂₂N₀.₅₂ on monolayer WS₂", "family": "amorphous insulators on monolayer channels", "design": {"channel": "WS2", "host": "Si", "guest": null, "share": 0.2, "nitrogen": 0.3}, "what": "one periodic stack of amorphous Si₁O₁.₂₂N₀.₅₂ and monolayer WS₂, with two interfaces", "formula": "W12H8N26O61S24Si48", "method": "A stack is periodic, with one perfect trigonal prismatic sheet of 12 formula units between the two faces of a film of the insulator. The film was melted and quenched alone by the learned potential PET-MAD, with every mass set to 25 u, and four hydrogens on each face, which extra anions balance (two H₂O in an oxide). Restraints kept it within 21 Å, the anions apart, and each hydrogen on an anion near its face. That potential, with D3's dispersion, laid the sheet on the film and set the stack's height. Then r²SCAN+rVV10 relaxed its atoms for up to about eight steps at Γ, and r²SCAN at one other k-point lined up the sheet and the film's middle by the potentials at their atoms. The insulator's edges are medians over 6 cells of the glass alone, which PET-MAD quenched and r²SCAN relaxed. They are from PBE0 with 1/ε∞ of exact exchange, in one snapshot of PET-MAD's zero-point and 300 K vibrations. The sheet is cut from the 2H crystal, as r²SCAN+rVV10 relaxes that. Its edges are the free sheet's in HSE06, each moved as spin–orbit coupling moves r²SCAN's. The code is our DFT code, but for the crystal, the spin–orbit shifts and the glass's ε∞, which are VASP's.", "check_against_measurements": {"summary": "This method failed its check, against 20 barriers for holes by photoemission on MoS₂ and WS₂ of one or more layers. A change of insulator was 1.31 eV off (root mean square), where 0.5 was allowed and predicting no change gives 1.28. The values were 1.0 eV off, and the worst, one each of TiO₂ and ZnO, 2.5 eV. Three changes of channel on silica were 0.95 eV off, against 0.57. Six conduction edges by internal photoemission were from 0.4 eV too low to 1.4 eV too high. These figures are from before hydrogen was tethered to the anions in the melt. The channel's gap, which the barrier for electrons subtracts, is unchecked, as are the density, the permittivity and the bonds.", "properties": {}}, "caveats": ["The barriers rest on the dipoles of the film's faces, which the potential and the assumed amount of hydrogen set, and the standard errors leave that out. The potential feels no long-range field, and nothing keeps a film unpolarised. So a stack's barriers are for the film's middle, between faces whose own can differ by 2 eV. An insulator that is grown on a sheet may meet it quite differently, and its screening of the sheet's gap isn't included.", "A stack has a gap if r²SCAN gives it over 0.3 eV at its one k-point. The others are averaged in, and the mean is unsound if they are the majority.", "By our own rule, a cell is partly crystallised if its cations' strongest Bragg peak is over half a perfect crystal's. Glassy ones have 0.15 to 0.4 of it, and some lie between.", "The hybrid's gaps of these glasses can miss those of real films by about 2 eV either way. Silica's is 9.9 eV against a measured 8.9 (Afanas'ev and Stesmans, 2000).", "The quick quench leaves defects in some films, such as molecules of water, or silicon with under four anions."], "against_photoemission": "This very pair wasn't compared. In the check's SiO₂ on monolayer WS₂, the barrier for holes is 0.97 eV above one group's measured value. In the check's SiO₂ on multilayer WS₂, the insulator's conduction edge over the channel's valence edge is 0.59 eV above one group's measured value, and the barrier for holes is 0.85 eV above one group's measured value. Nitrogen moves the valence edge, and this design may miss by another amount.", "this_stack": {"electron_barrier_ev": 2.49, "hole_barrier_ev": 1.996, "r2scan_gap_at_one_k_point_ev": 1.999}, "mean_of_all_stacks": {"electron_barrier_ev": 2.387, "hole_barrier_ev": 2.098, "percent_with_a_gap": 56.25}, "partly_crystallised": false, "strongest_bragg_peak_of_the_cations": 0.185, "closest_pair_across_without_hydrogen": {"atoms": "S–O", "angstrom": 2.95}, "hydrogens_on_no_anion": 0, "oxygens_with_two_or_more_hydrogens": 0, "silicons_with_under_four_anions": 1, "quench_ps": 13.8, "structure_from_learned_potential": {"lattice_angstrom": [[10.97, 0.0, 0.0], [-5.485, 9.5, 0.0], [0.0, 0.0, 28.593]], "sites_fractional": [["W", 0.1665, 0.6809, 0.0564], ["S", 0.8317, 0.3473, 0.0023], ["S", 0.834, 0.349, 0.1114], ["W", 0.3329, 0.0148, 0.0577], ["S", 0.9995, 0.6808, 0.002], ["S", 0.0011, 0.6821, 0.1108], ["W", 0.1655, 0.1804, 0.0573], ["S", 0.8322, 0.8469, 0.0022], ["S", 0.8334, 0.8478, 0.1116], ["W", 0.3326, 0.5138, 0.0571], ["S", 0.9997, 0.1801, 0.0021], ["S", 0.9988, 0.1809, 0.1115], ["W", 0.4998, 0.8472, 0.0572], ["S", 0.1666, 0.5139, 0.002], ["S", 0.165, 0.5134, 0.1109], ["W", 0.4997, 0.3486, 0.0583], ["S", 0.1676, 0.0147, 0.0026], ["S", 0.1656, 0.0138, 0.1119], ["W", 0.6663, 0.6809, 0.0573], ["S", 0.3337, 0.3471, 0.003], ["S", 0.3317, 0.3476, 0.1123], ["W", 0.8332, 0.014, 0.0569], ["S", 0.4994, 0.6807, 0.0027], ["S", 0.4992, 0.6809, 0.1118], ["W", 0.6667, 0.1816, 0.0576], ["S", 0.3344, 0.8495, 0.0026], ["S", 0.3331, 0.8475, 0.1114], ["W", 0.8336, 0.5149, 0.057], ["S", 0.4994, 0.1833, 0.0044], ["S", 0.5003, 0.1813, 0.1126], ["W", 0.9996, 0.8479, 0.0567], ["S", 0.6655, 0.5133, 0.003], ["S", 0.6681, 0.5156, 0.1122], ["W", 0.9991, 0.3467, 0.0565], ["S", 0.6657, 0.0148, 0.0027], ["S", 0.6667, 0.0144, 0.1118], ["N", 0.2633, 0.2191, 0.5809], ["Si", 0.4466, 0.5074, 0.8155], ["Si", 0.0928, 0.2712, 0.2787], ["O", 0.5023, 0.398, 0.6035], ["Si", 0.2748, 0.7032, 0.2674], ["Si", 0.5689, 0.6664, 0.5142], ["Si", 0.851, 0.1421, 0.4388], ["O", 0.1135, 0.0484, 0.8228], ["Si", 0.8156, 0.4486, 0.2433], ["Si", 0.6196, 0.8018, 0.8089], ["O", 0.9656, 0.6013, 0.6379], ["O", 0.4498, 0.9212, 0.5684], ["Si", 0.8036, 0.1618, 0.3359], ["O", 0.4076, 0.4913, 0.3462], ["O", 0.7736, 0.8693, 0.8315], ["O", 0.8877, 0.5746, 0.2063], ["O", 0.7391, 0.2568, 0.6673], ["O", 0.7758, 0.4528, 0.576], ["O", 0.7007, 0.4718, 0.663], ["O", 0.8124, 0.6964, 0.6037], ["O", 0.1949, 0.5876, 0.6317], ["N", 0.4954, 0.4889, 0.5161], ["N", 0.282, 0.1446, 0.7603], ["N", 0.9948, 0.4848, 0.3819], ["O", 0.4778, 0.7677, 0.6303], ["Si", 0.8359, 0.926, 0.3692], ["O", 0.344, 0.7288, 0.7531], ["N", 0.0291, 0.2636, 0.4342], ["O", 0.5081, 0.4277, 0.4242], ["O", 0.5317, 0.1879, 0.4119], ["O", 0.9942, 0.2005, 0.2319], ["Si", 0.9189, 0.6399, 0.4759], ["N", 0.4433, 0.1923, 0.6659], ["Si", 0.4957, 0.997, 0.7936], ["O", 0.3192, 0.8703, 0.2689], ["Si", 0.5045, 0.3236, 0.2757], ["Si", 0.1706, 0.0994, 0.3444], ["Si", 0.8183, 0.1012, 0.5478], ["N", 0.6285, 0.3333, 0.4935], ["O", 0.4983, 0.6644, 0.8383], ["N", 0.195, 0.6527, 0.2135], ["N", 0.6159, 0.7557, 0.7503], ["O", 0.1303, 0.1593, 0.2993], ["Si", 0.7874, 0.8043, 0.7302], ["O", 0.4548, 0.4351, 0.2623], ["Si", 0.2625, 0.82, 0.74], ["Si", 0.1206, 0.1835, 0.4231], ["O", 0.4058, 0.1557, 0.2605], ["N", 0.7171, 0.1815, 0.5456], ["O", 0.339, 0.5024, 0.592], ["O", 0.9082, 0.1525, 0.6916], ["O", 0.7469, 0.0817, 0.2841], ["Si", 0.3489, 0.6056, 0.6338], ["O", 0.383, 0.9453, 0.8378], ["O", 0.7968, 0.4528, 0.7956], ["Si", 0.5637, 0.2022, 0.3573], ["N", 0.2603, 0.2324, 0.3854], ["Si", 0.3876, 0.4011, 0.5684], ["N", 0.7905, 0.2552, 0.4427], ["O", 0.8091, 0.2513, 0.7543], ["Si", 0.4702, 0.1041, 0.8612], ["O", 0.8901, 0.4946, 0.2937], ["Si", 0.4096, 0.2233, 0.6095], ["O", 0.1627, 0.7266, 0.6977], ["O", 0.0154, 0.9469, 0.5655], ["Si", 0.2742, 0.1878, 0.8204], ["N", 0.0247, 0.0074, 0.379], ["O", 0.7257, 0.25, 0.3461], ["O", 0.8564, 0.6825, 0.8396], ["Si", 0.81, 0.5552, 0.6209], ["O", 0.7067, 0.9569, 0.5789], ["O", 0.5839, 0.7404, 0.462], ["Si", 0.76, 0.5777, 0.797], ["O", 0.0576, 0.0719, 0.6446], ["N", 0.5923, 0.1669, 0.8167], ["Si", 0.4288, 0.3745, 0.3749], ["O", 0.3862, 0.5754, 0.6853], ["Si", 0.5408, 0.8475, 0.5821], ["N", 0.7514, 0.7753, 0.5233], ["Si", 0.5323, 0.0681, 0.5425], ["N", 0.7959, 0.0318, 0.4857], ["Si", 0.6206, 0.2039, 0.4592], ["O", 0.7621, 0.8197, 0.3303], ["Si", 0.8873, 0.7899, 0.5571], ["N", 0.4132, 0.9876, 0.7402], ["O", 0.0021, 0.4334, 0.695], ["O", 0.5924, 0.9308, 0.8041], ["O", 0.65, 0.3855, 0.2482], ["O", 0.4859, 0.7221, 0.5444], ["O", 0.158, 0.609, 0.3066], ["O", 0.9533, 0.7078, 0.5272], ["N", 0.313, 0.3552, 0.8384], ["O", 0.9645, 0.5205, 0.4722], ["O", 0.7934, 0.8689, 0.6774], ["O", 0.018, 0.7776, 0.4405], ["O", 0.2249, 0.4226, 0.2723], ["N", 0.9648, 0.2983, 0.3078], ["O", 0.3818, 0.509, 0.7656], ["O", 0.2259, 0.9985, 0.3258], ["Si", 0.8687, 0.2731, 0.701], ["O", 0.8372, 0.8643, 0.4282], ["Si", 0.8635, 0.2131, 0.2531], ["O", 0.5319, 0.1131, 0.913], ["O", 0.5158, 0.0533, 0.4852], ["Si", 0.3878, 0.5163, 0.291], ["O", 0.1472, 0.8531, 0.7684], ["Si", 0.6726, 0.3101, 0.5504], ["Si", 0.7438, 0.8631, 0.4758], ["Si", 0.941, 0.0237, 0.6853], ["N", 0.419, 0.6802, 0.2779], ["O", 0.8007, 0.6688, 0.7484], ["N", 0.5049, 0.1874, 0.5707], ["Si", 0.1149, 0.9871, 0.7694], ["Si", 0.6988, 0.2914, 0.7784], ["Si", 0.3569, 0.0158, 0.2937], ["Si", 0.0756, 0.1108, 0.5869], ["Si", 0.5928, 0.4559, 0.4737], ["Si", 0.948, 0.4078, 0.4314], ["N", 0.9813, 0.1774, 0.5656], ["N", 0.5833, 0.2857, 0.7374], ["N", 0.512, 0.316, 0.3363], ["Si", 0.4356, 0.6515, 0.7355], ["Si", 0.0076, 0.4846, 0.326], ["O", 0.7547, 0.5845, 0.4612], ["O", 0.4811, 0.0511, 0.3309], ["O", 0.1067, 0.0604, 0.4612], ["Si", 0.0123, 0.9168, 0.431], ["Si", 0.6247, 0.3082, 0.6795], ["N", 0.9668, 0.9546, 0.7378], ["N", 0.8019, 0.061, 0.3816], ["O", 0.5962, 0.5078, 0.8115], ["Si", 0.4145, 0.1473, 0.7266], ["O", 0.3672, 0.1678, 0.8617], ["O", 0.824, 0.31, 0.2237], ["Si", 0.0794, 0.5833, 0.6671], ["H", 0.5144, 0.7641, 0.2858], ["H", 0.188, 0.5652, 0.1989], ["H", 0.24, 0.7296, 0.1889], ["H", 0.9903, 0.6167, 0.2057], ["H", 0.9556, 0.7145, 0.838], ["H", 0.8142, 0.8129, 0.8422], ["H", 0.5966, 0.0793, 0.9179], ["H", 0.3162, 0.3516, 0.8739]]}, "structure_after_r2scan": {"lattice_angstrom": [[10.97, 0.0, 0.0], [-5.485, 9.5, 0.0], [0.0, 0.0, 28.593]], "sites_fractional": [["W", 0.1602, 0.7275, 0.0548], ["S", 0.8254, 0.3935, 0.0], ["S", 0.8269, 0.394, 0.1098], ["W", 0.327, 0.0611, 0.0556], ["S", 0.9933, 0.7276, 0.0001], ["S", 0.9942, 0.7276, 0.1098], ["W", 0.1602, 0.2274, 0.0554], ["S", 0.8267, 0.8937, 0.0006], ["S", 0.8274, 0.8939, 0.1105], ["W", 0.327, 0.5606, 0.055], ["S", 0.9934, 0.2262, 0.0002], ["S", 0.9936, 0.2281, 0.1101], ["W", 0.4932, 0.8935, 0.0555], ["S", 0.1602, 0.5605, 0.9999], ["S", 0.1587, 0.5592, 0.109], ["W", 0.4936, 0.3945, 0.056], ["S", 0.1608, 0.061, 0.0005], ["S", 0.1599, 0.0608, 0.1104], ["W", 0.6603, 0.7274, 0.0556], ["S", 0.3275, 0.3938, 0.0006], ["S", 0.3262, 0.3944, 0.1105], ["W", 0.8275, 0.0604, 0.0556], ["S", 0.4941, 0.7276, 0.0005], ["S", 0.4928, 0.7267, 0.1104], ["W", 0.6597, 0.2276, 0.0554], ["S", 0.3274, 0.8949, 0.0004], ["S", 0.3263, 0.8932, 0.1102], ["W", 0.8269, 0.5607, 0.0552], ["S", 0.4929, 0.2289, 0.0012], ["S", 0.4936, 0.2275, 0.1108], ["W", 0.9937, 0.8942, 0.0553], ["S", 0.6596, 0.5606, 0.0007], ["S", 0.6613, 0.5613, 0.1106], ["W", 0.9924, 0.3931, 0.0546], ["S", 0.6611, 0.0604, 0.0012], ["S", 0.6603, 0.0607, 0.1104], ["N", 0.2629, 0.2052, 0.5811], ["Si", 0.4452, 0.4952, 0.8162], ["Si", 0.1042, 0.2651, 0.2789], ["O", 0.503, 0.3838, 0.603], ["Si", 0.2901, 0.6972, 0.2696], ["Si", 0.568, 0.6526, 0.514], ["Si", 0.8572, 0.1323, 0.4392], ["O", 0.11, 0.0358, 0.823], ["Si", 0.8299, 0.4488, 0.2449], ["Si", 0.6173, 0.7892, 0.8091], ["O", 0.9651, 0.5924, 0.6385], ["O", 0.4481, 0.9046, 0.5682], ["Si", 0.8173, 0.1617, 0.3359], ["O", 0.4046, 0.4725, 0.3468], ["O", 0.7723, 0.8548, 0.8309], ["O", 0.8885, 0.5754, 0.2078], ["O", 0.7367, 0.2434, 0.6676], ["O", 0.7757, 0.4375, 0.5772], ["O", 0.6993, 0.459, 0.6636], ["O", 0.8071, 0.681, 0.6033], ["O", 0.1924, 0.5764, 0.6312], ["N", 0.4928, 0.474, 0.5161], ["N", 0.2802, 0.1318, 0.7608], ["N", 0.0048, 0.4736, 0.3832], ["O", 0.4768, 0.7528, 0.6307], ["Si", 0.831, 0.9097, 0.3659], ["O", 0.341, 0.715, 0.7551], ["N", 0.0371, 0.2651, 0.4392], ["O", 0.5014, 0.4078, 0.4254], ["O", 0.5364, 0.1735, 0.4124], ["O", 0.0053, 0.1954, 0.2321], ["Si", 0.9169, 0.626, 0.4763], ["N", 0.4413, 0.1795, 0.6664], ["Si", 0.4943, 0.9845, 0.7946], ["O", 0.3317, 0.8636, 0.2697], ["Si", 0.5144, 0.3147, 0.2771], ["Si", 0.1646, 0.0769, 0.3449], ["Si", 0.818, 0.0858, 0.5474], ["N", 0.6285, 0.3182, 0.4943], ["O", 0.4959, 0.6525, 0.8387], ["N", 0.2065, 0.6438, 0.2164], ["N", 0.6126, 0.7425, 0.7506], ["O", 0.1369, 0.1512, 0.3006], ["Si", 0.7849, 0.7922, 0.7307], ["O", 0.4681, 0.4283, 0.2634], ["Si", 0.2609, 0.8069, 0.7412], ["Si", 0.134, 0.1917, 0.4289], ["O", 0.4188, 0.1484, 0.2602], ["N", 0.7178, 0.1669, 0.5458], ["O", 0.337, 0.4866, 0.5934], ["O", 0.9068, 0.1402, 0.6911], ["O", 0.7591, 0.0847, 0.2837], ["Si", 0.3454, 0.5916, 0.6344], ["O", 0.383, 0.9326, 0.8392], ["O", 0.7957, 0.4407, 0.7957], ["Si", 0.5729, 0.1932, 0.3582], ["N", 0.2532, 0.2136, 0.3868], ["Si", 0.3868, 0.3875, 0.5689], ["N", 0.7949, 0.2439, 0.4431], ["O", 0.8071, 0.2382, 0.7546], ["Si", 0.4674, 0.0926, 0.8619], ["O", 0.9104, 0.4963, 0.2942], ["Si", 0.4096, 0.2089, 0.6096], ["O", 0.1619, 0.7124, 0.6989], ["O", 0.0149, 0.9312, 0.5662], ["Si", 0.2708, 0.1751, 0.8205], ["N", 0.0116, 0.9552, 0.3695], ["O", 0.737, 0.2473, 0.3475], ["O", 0.8544, 0.6688, 0.8405], ["Si", 0.8084, 0.5423, 0.6215], ["O", 0.7048, 0.9409, 0.578], ["O", 0.5806, 0.7268, 0.462], ["Si", 0.7586, 0.5653, 0.7975], ["O", 0.0564, 0.0577, 0.645], ["N", 0.5896, 0.155, 0.8174], ["Si", 0.4259, 0.3561, 0.3753], ["O", 0.3783, 0.5609, 0.6863], ["Si", 0.5391, 0.8314, 0.5824], ["N", 0.7512, 0.7615, 0.5219], ["Si", 0.5326, 0.0525, 0.543], ["N", 0.7988, 0.0183, 0.4848], ["Si", 0.6245, 0.1903, 0.46], ["O", 0.7278, 0.8067, 0.3302], ["Si", 0.8849, 0.7754, 0.5571], ["N", 0.4113, 0.9746, 0.7412], ["O", 0.9997, 0.4206, 0.695], ["O", 0.5926, 0.92, 0.8049], ["O", 0.6643, 0.3763, 0.2526], ["O", 0.4847, 0.705, 0.5452], ["O", 0.1762, 0.6037, 0.3096], ["O", 0.9498, 0.6914, 0.528], ["N", 0.3123, 0.343, 0.8394], ["O", 0.966, 0.5093, 0.4731], ["O", 0.791, 0.8562, 0.6777], ["O", 0.0128, 0.7639, 0.4414], ["O", 0.2367, 0.4148, 0.2704], ["N", 0.9788, 0.2971, 0.3077], ["O", 0.3794, 0.495, 0.7662], ["O", 0.2426, 0.9965, 0.3264], ["Si", 0.8663, 0.26, 0.7012], ["O", 0.8297, 0.8486, 0.4255], ["Si", 0.8781, 0.2145, 0.2528], ["O", 0.5289, 0.1071, 0.9141], ["O", 0.5186, 0.0386, 0.4856], ["Si", 0.3976, 0.5074, 0.2914], ["O", 0.145, 0.8407, 0.769], ["Si", 0.6732, 0.2955, 0.5513], ["Si", 0.7422, 0.8486, 0.4744], ["Si", 0.939, 0.0106, 0.6855], ["N", 0.4332, 0.673, 0.2795], ["O", 0.7984, 0.6567, 0.749], ["N", 0.5064, 0.1716, 0.5719], ["Si", 0.1128, 0.9748, 0.7698], ["Si", 0.6974, 0.2788, 0.779], ["Si", 0.3705, 0.0099, 0.2941], ["Si", 0.0748, 0.0953, 0.5874], ["Si", 0.5913, 0.4394, 0.4742], ["Si", 0.9545, 0.3974, 0.4328], ["N", 0.9806, 0.1605, 0.5651], ["N", 0.582, 0.2727, 0.7378], ["N", 0.5143, 0.3023, 0.3379], ["Si", 0.4317, 0.6379, 0.7364], ["Si", 0.0232, 0.4811, 0.3274], ["O", 0.7522, 0.5681, 0.4607], ["O", 0.4962, 0.0445, 0.3305], ["O", 0.0889, 0.043, 0.4559], ["Si", 0.0032, 0.8968, 0.4253], ["Si", 0.6228, 0.2953, 0.6801], ["N", 0.9647, 0.942, 0.738], ["N", 0.8238, 0.0614, 0.3806], ["O", 0.5949, 0.496, 0.8122], ["Si", 0.4135, 0.1349, 0.7272], ["O", 0.3608, 0.1518, 0.862], ["O", 0.846, 0.3166, 0.2232], ["Si", 0.0776, 0.571, 0.6674], ["H", 0.5292, 0.7531, 0.2898], ["H", 0.1903, 0.5508, 0.2037], ["H", 0.2515, 0.7163, 0.1906], ["H", 0.9907, 0.6252, 0.2056], ["H", 0.9534, 0.6996, 0.8398], ["H", 0.8104, 0.7975, 0.843], ["H", 0.6016, 0.0832, 0.9181], ["H", 0.3184, 0.3376, 0.8748]]}, "definitions": "The barrier for holes is the channel's valence edge less the insulator's, and that for electrons is the insulator's conduction edge less the channel's. By our own rule, the glass's valence edge passes over one filled level for every 20 anions, which in oxides usually puts it 0.2 to 0.7 eV under the highest, and with nitrogen can put it further. Its conduction edge passes over up to as many empty levels that are spread over fewer than ten atoms.", "run_times": ["r²SCAN and HSE06 on the channel in our DFT code, 2 runs (3 to 12 atoms): 22 to 28 s each on 16 vCPUs (AMD EPYC, Intel Xeon).", "melt, quench and vibrations of the glass with PET-MAD, 6 runs (118 atoms): 2,823 to 2,901 s each on 4 vCPUs (AMD EPYC).", "r²SCAN relaxation of the glass in our DFT code, 6 runs (118 atoms): 81 to 374 s each on 16 vCPUs (AMD EPYC, Intel Xeon).", "levels of the glass in our DFT code, once with HSE06 and twice with dielectric-dependent PBE0, 6 runs (118 atoms): 159 to 203 s each on 16 vCPUs (AMD EPYC).", "melt and quench of the film with PET-MAD, 16 runs (143 atoms): 2,606 to 3,207 s each on 4 vCPUs (AMD EPYC).", "relaxation of the sheet on the film with PET-MAD and D3, 16 runs (179 atoms): 209 to 434 s each on 4 vCPUs (Intel Xeon).", "r²SCAN+rVV10 relaxation of the stack in our DFT code, 16 runs (179 atoms): 82 to 171 s each on 16 vCPUs (AMD EPYC)."]}